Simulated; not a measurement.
{"material": "amorphous ZrO₂", "defect": "Ag in place of Zr", "method": "These results are calculated by density functional theory, in the hybrid HSE06 unless a key names another functional. The film is modelled by 6 periodic cells, with no surface, which were chosen from 12 for a low energy and a wide gap. First the learned potential PET-MAD-S 1.6 quenched them from the melt at about 70 K/ps, with springs to keep hot anions from pairing. r²SCAN then aged each by keeping whichever of over 100 local disturbances lowered it, and r²SCAN+rVV10 relaxed it to zero stress. Plain r²SCAN then relaxed its atoms once more. Each site is a random Zr atom of a cell. The film only relaxes about the defect, and isn't melted or annealed with it, so an impurity that was there during growth may be bonded otherwise. Our plane-wave PAW DFT code relaxed each charge at fixed volume and spin, first in r²SCAN (500 eV) from distorted starts and from the neighbouring charges' structures, and then in HSE06 (450 eV) from the best of those, at Γ. Spin–orbit coupling and zero-point motion are left out. Charged cells have Kumagai and Oba's correction, and vertical levels that of Gake et al., both in our own code, with the film's dielectric constants from perturbation theory in r²SCAN, at Γ in one to three of its cells.", "known_error": "In our tests, mostly on vacancies, H and main-group guests in oxides and nitrides, a site's thermodynamic level in HSE06 moved by 0.05 eV in VASP at the same structures (root mean square), by 0.2 in a cell four times as large, and by 0.2 with 60% more starts, which moved a mean of six sites by 0.1. Most hardly moved, and a few by 1 eV or more. Those starts moved HSE06's vertical levels by 0.4 eV, and formation energies in both HSE06 and r²SCAN by 0.2, apart from two sites in Si₃N₄. Where we compared them, HSE06's gaps of such cells lay from about 1.5 eV under measured ones (SiO₂ and AlN) to about 1 over (Nb₂O₅), so whether a level near an edge is in a real film's gap isn't settled.", "check_against_measurements": "In HSE06, eleven vertical levels in amorphous oxides were 0.9 eV from measured absorption, photoemission and detrapping energies (root mean square), which misses our bar of 0.6, though an absorption also has the attraction that these leave out. The error in a change was 1.2 eV, against 2.1 for predicting none. HSE06's thermodynamic levels in two silicate glasses failed against redox potentials in melts: under 80% of pairs were in order, and changes were worse than predicting none. A melt compensates each charge and these cells don't, and the errors follow the defect's charge, by about 1 eV for each unit.", "definitions": "A level is the Fermi level at which two relaxed charges are equal in energy, whatever barrier lies between them. A vertical level keeps the atoms of its first charge, and has no attraction between electron and hole. Each method's edges are its own highest filled and lowest empty levels of the same cell with nothing added. They can be tail states, and they and the film's own traps can lie on the miscoordinated atoms that a fast quench leaves. U is the level at which a charge gains an electron less that at which it loses one. It is given only at sites where every carrier is on or beside the defect, and the spin on the Ag changes in both steps with no bond between anions made or broken, so its mean needn't be the difference of the mean levels. A carrier counts as spread if under about half of it lies in a sphere of 15 atoms' volume. So small a cell can't hold a shallow, hydrogen-like state. A state with no unpaired electron is spin-restricted. Each method has its own state of each charge, which is the lowest that it found, except that one with a spread carrier has to be 0.7 eV lower to count, and one with a carrier trapped elsewhere 0.5 eV. Charges that weren't tried can be lower, as the film itself can trap further carriers. A bond is any contact within 0.45 Å of the covalent radii's sum that no third atom bridges at over 80°. Formation energies have the Fermi level at the method's own valence edge, and exchange atoms with fcc Ag and ω-Zr. They leave out what the glass itself gained, where undoing the defect shows a gain. If the Ag held all the change, its formal valence would be the charge plus 4. An atom's spin or share is that in its Voronoi cell.", "charges_tried": ["0", "−1", "−2", "−3"], "site": "3 of 6", "place_angstrom": [0.22, 1.96, 2.57], "bonds_of_the_Zr_that_was_there_in_r2scan": "O at 2.07, O at 2.13, O at 2.16, O at 2.16, O at 2.17, O at 2.36, O at 2.36 Å", "the_host_cells_atoms_by_number_of_bonds_in_r2scan": {"O": {"2": 2, "3": 44, "4": 26}, "Zr": {"5": 1, "6": 14, "7": 17, "8": 4}}, "structure_before_relaxing_made_from_the_r2scan_host": {"lattice_angstrom": [[10.934, -0.122, 0.162], [-0.114, 11.28, 0.072], [0.161, 0.07, 10.862]], "positions_angstrom": {"O1": [3.13, 9.31, 3.2], "O2": [2.6, 5.38, 9.8], "O3": [5.47, 4.79, 5.38], "O4": [10.8, 6.61, 10.31], "O5": [4.55, 7.03, 3.26], "O6": [2.62, 10.76, 8.12], "O7": [4.6, 0.75, 9.43], "O8": [3.43, 4.46, 2.07], "O9": [6.38, 7.21, 7.99], "O10": [10.29, 1.44, 11.53], "O11": [7.09, 6.42, 3.68], "O12": [6.81, 1.28, 4.74], "O13": [9.45, -0.11, 6.65], "O14": [0.7, 9.49, 3.93], "O15": [7.52, 9.7, 7.96], "O16": [8.4, 7.69, 9.93], "O17": [2.09, 2.19, 8.44], "O18": [2.09, 0.56, 2.9], "O19": [9.95, 2.79, 7.47], "O20": [8.09, 10.7, 4.19], "O21": [4.83, 9.09, 8.9], "O22": [7.8, 10.85, 10.19], "O23": [1.36, 7.56, 6.01], "O24": [4.35, 2.72, 0.36], "O25": [3.5, 4.63, 7.32], "O26": [9.49, 7.07, 3.08], "O27": [10.01, 9.75, 10.71], "O28": [7.24, 2.45, 10.12], "O29": [2.85, 8.97, 0.73], "O30": [9.56, 6.37, 6.43], "O31": [8.59, 5.69, 1.14], "O32": [11.3, 3.45, 9.98], "O33": [6.01, 9.33, 2.89], "O34": [0.92, 5.54, 1.14], "O35": [10.4, 11.09, 2.65], "O36": [4.42, 11.37, 4.52], "O37": [10.81, 5.21, 4.39], "O38": [1.76, 3.09, 3.58], "O39": [4.76, 0.81, 1.92], "O40": [8.69, 3.93, 5.16], "O41": [4.44, 7.04, 6.27], "O42": [0.84, 10.7, 6.16], "O43": [-0.87, 3.77, 2.12], "O44": [10.79, 1.36, 4.8], "O45": [3.03, 5.32, 4.55], "O46": [4.48, 3.01, 3.83], "O47": [6.97, 3.86, 3.37], "O48": [7.43, 1.69, 7.17], "O49": [7.08, 4.29, 7.31], "O50": [3.61, 6.7, 0.73], "O51": [1.58, 7.08, 3.39], "O52": [0.49, 8.33, 1.2], "O53": [8.52, -2.15, 1.88], "O54": [2.6, 1.38, 5.91], "O55": [9.32, 8.7, 5.12], "O56": [7.27, 0.68, 1.59], "O57": [3.28, 9.25, 5.98], "O58": [-0.09, 0.63, 8.6], "O59": [2.0, -0.06, 10.96], "O60": [5.85, 5.12, 1.22], "O61": [8.75, 4.98, 9.45], "O62": [4.89, 2.57, 6.55], "O63": [2.16, 8.43, 9.18], "O64": [5.61, 5.13, 9.49], "O65": [1.75, 2.48, 11.95], "O66": [5.15, 10.12, 0.27], "O67": [11.18, 5.35, 8.0], "O68": [6.61, 9.12, 5.47], "O69": [5.36, 10.92, 7.0], "O70": [6.27, 7.72, 11.27], "O71": [10.48, 8.63, 8.12], "O72": [1.26, 3.57, 6.27], "Zr73": [6.75, 3.14, 5.47], "Zr74": [9.7, 6.71, 8.46], "Zr75": [10.09, 10.6, 4.74], "Zr76": [8.11, 3.04, 8.47], "Zr77": [9.52, 7.8, 0.93], "Zr78": [1.01, 1.56, 10.16], "Zr79": [1.61, 5.07, 3.0], "Zr80": [6.15, 0.06, 3.25], "Zr81": [8.96, -0.27, 1.03], "Zr82": [0.53, 1.47, 6.7], "Zr83": [10.26, 4.59, 0.39], "Zr84": [1.49, 9.95, 1.99], "Zr85": [1.77, 4.26, 8.33], "Zr86": [3.31, 3.48, 5.48], "Zr87": [4.24, 4.82, 10.97], "Zr88": [5.41, 5.53, 7.36], "Zr89": [6.99, 5.89, -0.26], "Zr90": [7.69, 8.39, 3.82], "Zr91": [8.64, 5.02, 3.35], "Zr92": [4.13, 0.97, 7.46], "Zr93": [3.44, 10.21, 9.93], "Zr94": [5.26, 5.06, 3.3], "Zr95": [5.36, 8.72, 6.94], "Zr96": [4.59, 8.38, 1.72], "Zr97": [3.38, 2.28, 2.22], "Zr98": [1.96, 7.23, 10.82], "Zr99": [10.34, 4.45, 6.24], "Zr100": [7.32, 11.15, 6.26], "Zr101": [2.62, 10.86, 4.73], "Zr102": [10.79, 7.36, 4.73], "Zr103": [9.37, 10.25, 8.75], "Zr104": [3.12, 7.51, 4.69], "Zr105": [1.57, 9.12, 7.35], "Zr106": [6.62, 9.15, 9.83], "Zr107": [5.93, 1.19, 10.98], "Ag108": [0.22, 1.96, 2.57]}}, "gap_in_hse06_ev": 5.15, "gap_in_r2scan_ev": 3.99, "levels": [{"charges": "0/−1", "above_valence_edge_in_hse06_ev": 0.64, "below_conduction_edge_in_hse06_ev": 4.5, "above_valence_edge_in_r2scan_ev": 0.01, "notes_on_hse06": ["Here the spin changes on the atoms beside the Ag, and hardly on the Ag itself."]}, {"charges": "−1/−2", "above_valence_edge_in_hse06_ev": 1.71, "below_conduction_edge_in_hse06_ev": 3.44, "above_valence_edge_in_r2scan_ev": 1.12}, {"charges": "−2/−3", "above_valence_edge_in_hse06_ev": 1.91, "below_conduction_edge_in_hse06_ev": 3.24, "above_valence_edge_in_r2scan_ev": 1.42}], "vertical_levels": [{"from_charge": "0", "to_charge": "−1", "above_valence_edge_in_hse06_ev": 1.68, "below_conduction_edge_in_hse06_ev": 3.46}, {"from_charge": "−1", "to_charge": "−2", "above_valence_edge_in_hse06_ev": 3.06, "below_conduction_edge_in_hse06_ev": 2.09}, {"from_charge": "−2", "to_charge": "−1", "above_valence_edge_in_hse06_ev": 0.54, "below_conduction_edge_in_hse06_ev": 4.61}, {"from_charge": "−2", "to_charge": "−3", "above_valence_edge_in_hse06_ev": 3.44, "below_conduction_edge_in_hse06_ev": 1.71}, {"from_charge": "−3", "to_charge": "−2", "above_valence_edge_in_hse06_ev": 0.56, "below_conduction_edge_in_hse06_ev": 4.59}], "u_by_charge_in_hse06_ev": {"−2": 0.2}, "states_in_hse06": [{"charge": "0", "unpaired_electrons": 1, "carriers": "on or beside the defect", "lowest_of_the_charges_tried_at_fermi_levels": "below 0.64 eV", "formation_energy_in_r2scan_ev": 12.27, "bonds_of_the_added_Ag": "O at 1.94, O at 1.97, O at 2.00, O at 2.03, O at 2.47 Å", "atoms_with_most_spin": [{"atom": "O65", "spin": 0.83, "from_the_added_atom_angstrom": 2.0, "bonds": "Ag at 2.00, Zr at 2.26, Zr at 2.41 Å"}], "other_minima": [{"uncorrected_energy_over_this_in_hse06_ev": -0.42, "unpaired_electrons": 1, "carriers": "some trapped elsewhere in the film"}, {"uncorrected_energy_over_this_in_hse06_ev": 0.6, "unpaired_electrons": 3}, {"uncorrected_energy_over_this_in_hse06_ev": 0.81, "unpaired_electrons": 3, "carriers": "some trapped elsewhere in the film"}], "unpaired_electrons_tried_in_either_method": [1, 3], "starts": {"HSE06": 7, "r²SCAN": 19}, "largest_force_ev_per_angstrom": 0.015, "relaxed_positions_of_atoms_that_moved_over_0.15_angstrom": {"O6": [2.78, 10.74, 8.04], "O9": [6.44, 7.08, 7.74], "O10": [9.89, 1.02, 10.39], "O12": [6.98, 1.26, 5.06], "O13": [9.56, -0.21, 6.53], "O14": [0.53, 9.48, 3.69], "O15": [7.69, 9.6, 8.11], "O16": [8.29, 7.47, 9.84], "O18": [2.38, 0.45, 2.8], "O21": [4.95, 8.99, 8.95], "O22": [7.45, 10.98, 10.36], "O23": [1.33, 7.72, 5.99], "O24": [4.09, 2.71, 0.34], "O27": [9.56, 9.65, 10.55], "O28": [7.04, 2.55, 10.21], "O31": [8.58, 5.87, 1.14], "O32": [11.5, 3.37, 10.19], "O35": [10.34, 11.35, 2.5], "O36": [4.58, 11.44, 4.61], "O39": [4.95, 0.96, 1.98], "O41": [4.31, 6.96, 6.38], "O42": [0.99, 10.74, 5.89], "O43": [-1.15, 3.94, 1.91], "O48": [7.95, 1.01, 7.97], "O49": [7.12, 3.95, 7.34], "O52": [0.42, 8.44, 1.06], "O56": [7.37, 0.78, 1.71], "O58": [0.35, 0.28, 8.29], "O61": [8.77, 4.73, 9.67], "O65": [1.48, 2.2, 11.99], "O69": [5.48, 10.86, 7.09], "Zr74": [9.76, 6.92, 8.41], "Zr76": [8.18, 2.89, 8.64], "Zr78": [0.95, 1.43, 9.94], "Zr80": [6.29, 0.12, 3.36], "Zr82": [0.7, 1.47, 6.62], "Zr100": [7.42, 10.94, 6.35], "Zr101": [2.81, 10.82, 4.67], "Zr103": [9.21, 10.8, 8.82], "Zr105": [1.48, 9.27, 7.35], "Ag108": [0.39, 1.92, 2.9]}}, {"charge": "−1", "unpaired_electrons": 0, "carriers": "on or beside the defect", "lowest_of_the_charges_tried_at_fermi_levels": "above 0.64 eV and below 1.71 eV", "formation_energy_in_r2scan_ev": 12.28, "correction_included_in_hse06_ev": 0.07, "bonds_of_the_added_Ag": "O at 1.98, O at 1.98, O at 1.99, O at 2.06, O at 2.46 Å", "other_minima": [{"uncorrected_energy_over_this_in_hse06_ev": 0.78, "unpaired_electrons": 2}], "unpaired_electrons_tried_in_either_method": [0, 2], "starts": {"HSE06": 2, "r²SCAN": 30}, "largest_force_ev_per_angstrom": 0.019, "relaxed_positions_of_atoms_that_moved_over_0.15_angstrom": {"O6": [2.79, 10.72, 8.05], "O9": [6.45, 7.07, 7.72], "O10": [9.92, 1.04, 10.47], "O12": [6.99, 1.26, 5.07], "O13": [9.57, -0.2, 6.55], "O14": [0.53, 9.46, 3.7], "O15": [7.71, 9.63, 8.13], "O16": [8.29, 7.5, 9.84], "O18": [2.4, 0.39, 2.86], "O21": [4.97, 8.99, 8.96], "O22": [7.46, 11.01, 10.38], "O24": [4.12, 2.71, 0.32], "O27": [9.55, 9.67, 10.57], "O28": [7.06, 2.58, 10.23], "O31": [8.57, 5.88, 1.13], "O35": [10.4, 11.31, 2.48], "O36": [4.59, 11.42, 4.64], "O39": [4.92, 0.95, 1.98], "O41": [4.32, 6.95, 6.37], "O42": [0.99, 10.71, 5.93], "O43": [-1.18, 3.95, 1.91], "O48": [7.96, 1.03, 7.99], "O49": [7.1, 3.95, 7.33], "O52": [0.42, 8.44, 1.06], "O56": [7.37, 0.79, 1.73], "O58": [0.34, 0.37, 8.35], "O61": [8.76, 4.78, 9.63], "O65": [1.57, 2.34, 12.04], "O69": [5.49, 10.87, 7.11], "Zr73": [6.77, 3.21, 5.33], "Zr74": [9.75, 6.91, 8.4], "Zr76": [8.18, 2.92, 8.64], "Zr80": [6.27, 0.12, 3.37], "Zr82": [0.67, 1.46, 6.64], "Zr100": [7.43, 10.94, 6.37], "Zr101": [2.81, 10.8, 4.7], "Zr103": [9.23, 10.85, 8.86], "Ag108": [0.45, 1.91, 2.88]}}, {"charge": "−2", "unpaired_electrons": 1, "carriers": "on or beside the defect", "lowest_of_the_charges_tried_at_fermi_levels": "above 1.71 eV and below 1.91 eV", "formation_energy_in_r2scan_ev": 13.4, "correction_included_in_hse06_ev": 0.29, "bonds_of_the_added_Ag": "O at 2.11, O at 2.14, O at 2.16, O at 2.26 Å", "atoms_with_most_spin": [{"atom": "Ag108", "spin": 0.48}, {"atom": "O65", "spin": 0.16, "from_the_added_atom_angstrom": 2.1, "bonds": "Zr at 2.11, Zr at 2.14, Ag at 2.14 Å"}, {"atom": "O38", "spin": 0.13, "from_the_added_atom_angstrom": 2.2, "bonds": "Zr at 2.07, Ag at 2.16, Zr at 2.21, Zr at 2.30 Å"}, {"atom": "O44", "spin": 0.11, "from_the_added_atom_angstrom": 2.1, "bonds": "Zr at 2.04, Zr at 2.08, Ag at 2.11 Å"}], "unpaired_electrons_tried_in_either_method": [1], "starts": {"HSE06": 1, "r²SCAN": 16}, "largest_force_ev_per_angstrom": 0.027, "relaxed_positions_of_atoms_that_moved_over_0.15_angstrom": {"O6": [2.78, 10.72, 8.08], "O9": [6.44, 7.08, 7.74], "O10": [9.94, 1.03, 10.51], "O12": [6.98, 1.26, 5.07], "O13": [9.55, -0.24, 6.57], "O14": [0.57, 9.44, 3.76], "O15": [7.69, 9.64, 8.14], "O16": [8.3, 7.51, 9.85], "O18": [2.34, 0.42, 2.88], "O21": [4.96, 9.0, 8.97], "O22": [7.46, 11.01, 10.39], "O27": [9.57, 9.67, 10.57], "O28": [7.1, 2.59, 10.25], "O31": [8.56, 5.87, 1.12], "O35": [10.43, 11.13, 2.43], "O36": [4.56, 11.43, 4.64], "O38": [1.95, 3.13, 3.68], "O39": [4.9, 0.92, 2.0], "O41": [4.33, 6.98, 6.37], "O42": [0.98, 10.69, 5.95], "O43": [-1.18, 3.93, 1.91], "O48": [7.96, 1.04, 8.01], "O49": [7.07, 3.95, 7.33], "O52": [0.41, 8.42, 1.08], "O56": [7.37, 0.8, 1.75], "O58": [0.32, 0.42, 8.34], "O61": [8.76, 4.84, 9.58], "O66": [5.04, 10.05, 0.36], "O69": [5.47, 10.89, 7.12], "Zr73": [6.74, 3.21, 5.31], "Zr74": [9.75, 6.89, 8.41], "Zr76": [8.17, 2.94, 8.63], "Zr80": [6.26, 0.12, 3.38], "Zr100": [7.43, 10.95, 6.39], "Zr101": [2.78, 10.82, 4.7], "Zr103": [9.24, 10.86, 8.87], "Ag108": [0.32, 2.03, 2.78]}}, {"charge": "−3", "unpaired_electrons": 0, "carriers": "on or beside the defect", "lowest_of_the_charges_tried_at_fermi_levels": "above 1.91 eV", "formation_energy_in_r2scan_ev": 14.82, "correction_included_in_hse06_ev": 0.77, "bonds_of_the_added_Ag": "O at 2.26, O at 2.30, O at 2.51 Å", "other_minima": [{"uncorrected_energy_over_this_in_hse06_ev": 0.13, "unpaired_electrons": 0}], "unpaired_electrons_tried_in_either_method": [0, 2], "starts": {"HSE06": 2, "r²SCAN": 15}, "largest_force_ev_per_angstrom": 0.021, "relaxed_positions_of_atoms_that_moved_over_0.15_angstrom": {"O10": [10.14, 1.34, 11.2], "O18": [2.25, 0.44, 2.9], "O31": [8.54, 5.92, 1.05], "O35": [10.43, 10.82, 2.53], "O38": [1.96, 3.14, 3.71], "O43": [-1.29, 3.98, 1.9], "O44": [10.78, 1.28, 5.04], "O65": [1.93, 2.55, 11.79], "Ag108": [-0.15, 2.2, 2.72]}}]}